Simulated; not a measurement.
{"series": "Single impacts of Ar at 50 eV on Si₀.₅Ge₀.₅(100), at 30° from the normal, aimed at point 1 of an evenly scattered sequence", "what_changes": "the surface's ending or coverage, and with it the atoms at the aim", "about": "These values are gathered from the members' own records, and the series may have further members that aren't given here. A pair of members is compared in the methods that have both. The methods disagree on it if two put it in opposite orders, each by more than any stated margin, and it's otherwise too close to tell if one is within that margin. Signs are counted likewise. A percentage is null where the mean size is within the margin. Agreement between methods doesn't show that they're right.", "quantities": [{"quantity": "the projectile's greatest depth beneath the top layer of Si and Ge atoms, in Å", "methods_and_checks": ["Each value is from one trajectory of a neutral atom into a slab at rest, by Born–Oppenheimer dynamics in VASP in the functional that is named. It hasn't been checked against measurements. That layer's height is the one above which the slab at rest has about one such atom per 30 Å²."], "members": [{"member": "Si₀.₅Ge₀.₅(100)-(2×1), with one Cl on each dimer atom", "note": "Its highest Si, which is bonded to 3 Ge and 1 Cl, lies 0.0 Å above that layer, and its highest atom of any kind 2.1 Å. Its own record lists a doubt.", "r²SCAN": -1.79, "PBEsol": -1.47, "RPBE": -2.03}, {"member": "bare Si₀.₅Ge₀.₅(100), with buckled dimers (p(2×2))", "note": "Its highest Ge, which is bonded to 2 Ge and 1 Si, lies 0.9 Å above that layer, and its highest atom of any kind 0.9 Å. Its own record lists a doubt."}]}, {"quantity": "the greatest kinetic energy of any of the slab's atoms, in eV", "methods_and_checks": ["Each value is from one trajectory of a neutral atom into a slab at rest, by Born–Oppenheimer dynamics in VASP in the functional that is named. It hasn't been checked against measurements."], "members": [{"member": "Si₀.₅Ge₀.₅(100)-(2×1), with one Cl on each dimer atom", "note": "Its own record lists a doubt.", "r²SCAN": 26.0, "PBEsol": 25.8, "RPBE": 25.49}, {"member": "bare Si₀.₅Ge₀.₅(100), with buckled dimers (p(2×2))", "note": "Its own record lists a doubt.", "r²SCAN": 13.06}]}, {"quantity": "the potential energy at the step with the greatest force on the projectile, in eV", "methods_and_checks": ["Single points in VASP on structures from one r²SCAN trajectory for each member, counted from the slab at rest and the projectile far away. All the methods share those structures, and what an impact leaves is partly chance, so their agreement doesn't make a jump between members a trend. No such energy has been checked against a measurement."], "members": [{"member": "Si₀.₅Ge₀.₅(100)-(2×1), with one Cl on each dimer atom", "note": "Its own record lists a doubt.", "r²SCAN": 14.96, "r²SCAN+rVV10": 14.85, "PBEsol": 14.13, "RPBE": 15.06}, {"member": "bare Si₀.₅Ge₀.₅(100), with buckled dimers (p(2×2))", "note": "Its own record lists a doubt.", "r²SCAN": 15.7, "r²SCAN+rVV10": 15.55, "PBEsol": 14.96, "RPBE": 16.1}], "agreement": {"margin": 0.2, "all methods": {"on_each_member's_sign": {"agree": 2, "disagree": 0}, "on_each_pair's_order": {"agree": 1, "disagree": 0}}, "r²SCAN+rVV10 against r²SCAN": {"on_each_member's_sign": {"agree": 2, "disagree": 0}, "on_each_pair's_order": {"agree": 1, "disagree": 0}, "mean_difference": -0.13, "mean_absolute_difference_as_percent_of_the_mean_size": 0.8, "mean_absolute_difference_in_changes_between_members_as_percent_of_their_mean_size": 5.4}, "PBEsol against r²SCAN": {"on_each_member's_sign": {"agree": 2, "disagree": 0}, "on_each_pair's_order": {"agree": 1, "disagree": 0}, "mean_difference": -0.785, "mean_absolute_difference_as_percent_of_the_mean_size": 5.1, "mean_absolute_difference_in_changes_between_members_as_percent_of_their_mean_size": 12.2}, "RPBE against r²SCAN": {"on_each_member's_sign": {"agree": 2, "disagree": 0}, "on_each_pair's_order": {"agree": 1, "disagree": 0}, "mean_difference": 0.25, "mean_absolute_difference_as_percent_of_the_mean_size": 1.6, "mean_absolute_difference_in_changes_between_members_as_percent_of_their_mean_size": 40.5}}}]}